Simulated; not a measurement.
{"series": "Knocking atoms off Si(111), with one H on each top Si atom, then modified (H replaced by Cl: 6 in the cell, or 5.2 per nm²), along the normal", "what_changes": "the kicked atoms", "about": "These values are gathered from the members' own records, and the series may have further members that aren't given here. A pair of members is compared in the methods that have both. The methods disagree on it if two put it in opposite orders, each by more than any stated margin, and it's otherwise too close to tell if one is within that margin. Signs are counted likewise. A percentage is null where the mean size is within the margin. Agreement between methods doesn't show that they're right.", "quantities": [{"quantity": "the least kick that takes it off, in eV", "methods_and_checks": ["Molecular dynamics in r²SCAN in VASP, on few k-points, with each threshold found to within 3%. Where surfaces are compared, each has one site, chosen for its few bonds to the host, and beside a foreign atom if any is. It needn't be the easiest site. A group's atoms all get the same velocity, and the threshold for a recoil of just one of them could be quite different. A sample was searched again in other functionals. Three thresholds in r²SCAN were checked against electron-beam damage. A threshold's largest part is the energy to free an atom, which was checked by 24 elements' cohesive energies, without zero-point or spin–orbit terms. In r²SCAN those are a mean of 0.36 eV (6%) off, and the differences between elements 0.51 eV (25%), of which 94% have the right sign. The three thresholds meet the marks that were set beforehand, but those differences miss theirs, of 20%, so a comparison between elemental solids is rough."], "members": [{"member": "Cl from atom 63, with 1 bond to Si", "r²SCAN": 4.83}, {"member": "SiCl from atom 54, with 3 bonds to Si", "r²SCAN": 8.63}]}, {"quantity": "the frozen removal energy, in eV", "methods_and_checks": ["In VASP, on few k-points. The energy to take the kicked atoms far away with every atom frozen, theirs and the slab's, as single points on the r²SCAN structure. The slab and the free atoms are each neutral, and each the lowest that a few starting spins led to. The other methods start from r²SCAN's electronic states, and only rVV10 has long-range dispersion. Nothing relaxes, so it's more than a desorption energy. It can't be measured."], "members": [{"member": "Cl from atom 63, with 1 bond to Si", "r²SCAN": 4.08, "r²SCAN+rVV10": 4.21, "PBEsol": 4.35, "RPBE": 3.78, "HSE06": 4.07}, {"member": "SiCl from atom 54, with 3 bonds to Si", "r²SCAN": 6.21, "r²SCAN+rVV10": 6.48, "PBEsol": 6.03, "RPBE": 5.21, "HSE06": 6.31}], "agreement": {"margin": 0.1, "all methods": {"on_each_member's_sign": {"agree": 2, "disagree": 0}, "on_each_pair's_order": {"agree": 1, "disagree": 0}}, "r²SCAN+rVV10 against r²SCAN": {"on_each_member's_sign": {"agree": 2, "disagree": 0}, "on_each_pair's_order": {"agree": 1, "disagree": 0}, "mean_difference": 0.2, "mean_absolute_difference_as_percent_of_the_mean_size": 3.9, "mean_absolute_difference_in_changes_between_members_as_percent_of_their_mean_size": 6.6}, "PBEsol against r²SCAN": {"on_each_member's_sign": {"agree": 2, "disagree": 0}, "on_each_pair's_order": {"agree": 1, "disagree": 0}, "mean_difference": 0.045, "mean_absolute_difference_as_percent_of_the_mean_size": 4.4, "mean_absolute_difference_in_changes_between_members_as_percent_of_their_mean_size": 21.1}, "RPBE against r²SCAN": {"on_each_member's_sign": {"agree": 2, "disagree": 0}, "on_each_pair's_order": {"agree": 1, "disagree": 0}, "mean_difference": -0.65, "mean_absolute_difference_as_percent_of_the_mean_size": 12.6, "mean_absolute_difference_in_changes_between_members_as_percent_of_their_mean_size": 32.9}, "HSE06 against r²SCAN": {"on_each_member's_sign": {"agree": 2, "disagree": 0}, "on_each_pair's_order": {"agree": 1, "disagree": 0}, "mean_difference": 0.045, "mean_absolute_difference_as_percent_of_the_mean_size": 1.1, "mean_absolute_difference_in_changes_between_members_as_percent_of_their_mean_size": 5.2}}}]}